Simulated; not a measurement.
{"formula": "YMn2SiN", "space_group": "Cmcm", "property": "magnetic ground state among collinear orders", "method": {"name": "r²SCAN", "program": "dft", "known_error": "On metals of V to Ni other than oxides and halides in our tests, it told rightly whether a magnet has a net moment or is an antiferromagnet in 82 of 96, made strong magnets' net moments 14% too large on average, and gave moments to 13 of 22 that have no magnetic order. Its competing phases and elements may have used any of our builds. Put on one zero, their energies agreed within 0.13 meV per atom in nine of ten, but about one magnetic run in fifty ended in another state."}, "notes": ["The moments are spins alone, and a site's is that within a sphere whose radius is about 0.4 of its atom's shortest bond.", "Plain r²SCAN's moments in the antiferromagnetic metals that we tested were about right where the measured ones are large, but 1 to 2 μB too high where those are about 2 μB or less. Plain r²SCAN also gives moments, small or large, to many metals that have no magnetic order."], "caution": "Some of these results are doubtful; see the notes after them.", "values": {"magnetic_order": "antiferromagnetic", "kind_of_order_is_decided_in_this_method": true, "net_moment_μB_per_formula_unit": 0.0, "site_moments_μB": {"Mn": [2.59, -2.59], "Si": [0.16, -0.16]}, "list_of_orders": [{"order": "the ground state's order (spins opposed in none of the Mn–Mn pairs at 2.74 Å, none at 2.81 Å and all at 3.84 Å)", "energy_meV_per_magnetic_atom": -120}, {"order": "spins opposed in all of the Mn–Mn pairs at 2.74 Å, none at 2.81 Å and all at 3.84 Å", "energy_meV_per_magnetic_atom": -109}, {"order": "spins opposed in half of the Mn–Mn pairs at 2.74 Å, none at 2.81 Å and all at 3.84 Å", "energy_meV_per_magnetic_atom": -67}, {"order": "spins opposed in all of the Mn–Mn pairs at 2.74 Å, all at 2.81 Å and all at 3.84 Å", "energy_meV_per_magnetic_atom": -38}, {"order": "parallel spins", "energy_meV_per_magnetic_atom": 0}]}, "structure": {"cell": {"a": 3.497, "b": 11.38, "c": 7.136}, "sites": [["Y", "4c", 0, 0.4641, 0.25], ["Mn", "8f", 0, 0.1616, 0.0518], ["Si", "4c", 0, 0.7375, 0.25], ["N", "4a", 0, 0, 0]], "relaxed_in": "r²SCAN", "starting_structure": "a calculated one from the Alexandria database"}, "ground_state": {"method": "r²SCAN", "program": "dft", "energy_above_hull_meV_per_atom": 88}, "notes_on_the_results": {"notes": ["By their coarse meshes of k-points, the list's energies can be several meV off.", "Spins are parallel out to 3.50 Å, and opposed in all of the Mn–Mn pairs at 3.75 Å and in none at 4.31 Å. The spins form (010) layers 2.0 to 3.7 Å apart, two up and two down. The pairs that N bridges at over 140° are Mn–N–Mn at 3.75 Å (180°), all opposed.", "This is the lowest state found from 19 collinear starts. The list's distances and energies, per Mn, are from rougher runs with fewer k-points, on the structure relaxed from parallel spins. With the two compared states relaxed and with the full k-points, this state lies 134 meV per Mn below parallel spins. The list leaves out further states, from −29 up."]}}